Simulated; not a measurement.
{"formula": "AgCu2MnSe4", "space_group": "I-42m", "property": "surface energy and work function", "of": {"face": "(1 1 0)", "termination": "half a plane of Cu, with Se at 0.13 Å beneath it as cut"}, "method": {"name": "r²SCAN on a slab", "program": "dft", "known_error": "In our r²SCAN tests on four faces of Fe and Ni, work functions were 0.25 to 1.0 eV too low, and Fe's mean surface energy matched measurement; other magnets' are untested."}, "notes": ["The slab was started in the crystal's magnetic order, and no other was tried at the face.", "The surface stress is rough: in our test on one face of a metal, it went from 0.8 to 1.9 N/m with the mesh and the thickness.", "The moments are sizes, for each element's outermost atoms, however deep those lie. Each is within a sphere whose radius is about 0.4 of its atom's shortest bond, so a change in that bond at the face changes the value by that alone.", "The cut leaves half of one plane on each side, and a face that ends in a whole plane can have very different values.", "The cut breaks 9.0 Cu–Se (2.38 Å) and 4.5 Ag–Se (2.61 Å) bonds per nm², for the two new faces together.", "The slab is bare and stoichiometric. A learned potential (PET-OMat) chose its cut and starting positions, from which r²SCAN relaxed it. A reconstruction may have been missed, and no other thickness was tried.", "The remaining notes are on the crystal's structure and ground state.", "Without a U, r²SCAN can turn an insulating sulfide or selenide with moments into a metal, as r²SCAN did GaV₄S₈ in our tests, though most such metals had no gap in HSE06 either.", "r²SCAN can give a metal moments that are too large, or that the real one lacks, and can choose the wrong order."], "caution": "Some of these results are doubtful; see the notes after them.", "structure": {"cell": {"a": 5.647, "c": 11.184}, "sites": [["Ag", "2a", 0, 0, 0], ["Cu", "4d", 0, 0.5, 0.25], ["Mn", "2b", 0, 0, 0.5], ["Se", "8i", 0.2331, 0.2331, 0.3651]], "relaxed_in": "r²SCAN", "starting_structure": "a calculated one from the Alexandria database", "slab": {"atoms": 24, "thickness_A": 12.0, "surface_cell": {"a": 6.87, "b": 6.87, "gamma": 108.9}}}, "values": {"surface_energy_J_per_m2": 0.42, "work_function_eV": 5.77, "tensile_surface_stress_averaged_over_directions_N_per_m": 0.6, "outer_atoms_move_out_from_slab_middle_A": {"Cu": -1.82}, "moment_within_spheres_of_topmost_atoms_μB": {"Mn": 3.31}, "their_moment_within_spheres_in_the_crystal_μB": {"Mn": 3.59}}, "ground_state": {"method": "r²SCAN", "program": "dft", "energy_above_hull_meV_per_atom": 78, "magnetic_order": "ferrimagnetic"}, "notes_on_the_results": {"notes": ["Relaxing forms new Cu–Cu bonds of 2.46 Å.", "It moves Cu atoms by up to 2.0 Å, so the values are of a face that has rearranged, and may no longer end as it was cut.", "Another cut of this face gives 0.41 J/m², as the mean of its two sides."]}, "run_times": {"this_property": ["The learned potential PET-OMat, first guess at the structure, which DFT may not use (8 atoms): 9 s on 4 vCPUs (Intel Xeon).", "The learned potential PET-OMat, screening and relaxations of candidate slabs, 3 runs (at most 96 atoms): from 44 s (1 face) to 5.7 min (12 faces) on 16 vCPUs, summing to 7.2 min.", "r²SCAN relaxation in a fixed cell, 5 runs (spin-polarised, cell with vacuum): from 35 s (16 atoms, 49 k-points, 5 steps) to 2.8 min (24 atoms, 36 k-points, 5 steps) on 16 vCPUs, summing to 9.6 min.", "r²SCAN single point, 9 runs (spin-polarised): from 32 s (8 atoms, 1,200 k-points) to 4.7 min (48 atoms, 50 k-points, cell with vacuum) on 16 vCPUs, summing to 21 min.", "Together these used 10 vCPU-hours.", "These runs were for 5 cuts of its faces together."]}}